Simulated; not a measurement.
{"formula": "LiMn2O4", "space_group": "C2/m", "property": "surface energy and band edges", "of": {"face": "(1 1 0)", "termination": "half a plane of Mn, with Li at 0.53 Å beneath it as cut"}, "method": {"name": "r²SCAN+U (U = 1.7 eV on Mn) on a slab, with HSE06 for the band edges that are marked so", "program": "dft", "known_error": "Magnets with a gap are untested, and on ten faces of other crystals ionisation energies were on average 0.8 eV too low in r²SCAN and 0.4 eV off in HSE06, and up to 1.7 and 1.1 too low. No slab in those tests had a U."}, "notes": ["The slab was started in the crystal's magnetic order, and no other was tried at the face.", "The moments are sizes, for each element's outermost atoms, however deep those lie. Each is within a sphere whose radius is about 0.4 of its atom's shortest bond, so a change in that bond at the face changes the value by that alone.", "The cut leaves half of one plane on each side, and a face that ends in a whole plane can have very different values.", "The cut breaks 10.1 Mn–O (1.90 to 1.94 Å) and 6.7 Li–O (1.97 Å) bonds per nm², for the two new faces together.", "The slab is bare and stoichiometric. A learned potential (PET-OMat) chose its cut and starting positions, from which r²SCAN+U relaxed it, with its middle held. A reconstruction may have been missed.", "The remaining notes are on the crystal's structure and ground state.", "In our tests on oxides, the gap in r²SCAN with a U missed measured ones by 0.5 eV on average, and was about as often too wide as too narrow.", "r²SCAN+U can choose the wrong magnetic order, or give one to a crystal that really has none.", "With a U, an order of the d orbitals can distort a crystal far more than it really does."], "caution": "Some of these results are doubtful; see the notes after them.", "values": {"surface_energy_J_per_m2": 1.07, "ionisation_energy_eV": 3.9, "electron_affinity_eV": 3.11, "ionisation_energy_hse06_eV": 4.72, "electron_affinity_hse06_eV": 2.63, "gap_at_face_eV": 0.79, "tensile_surface_stress_averaged_over_directions_N_per_m": 0.9, "outer_atoms_move_out_from_slab_middle_A": {"Mn": -0.04}, "moment_within_spheres_of_topmost_atoms_μB": {"Mn": 3.87}, "their_moment_within_spheres_in_the_crystal_μB": {"Mn": 2.65}}, "structure": {"cell": {"a": 10.359, "b": 5.682, "c": 5.727, "beta": 123.2}, "sites": [["Li", "4i", 0.3878, 0, 0.6369], ["Mn", "2a", 0, 0, 0], ["Mn", "2c", 0, 0, 0.5], ["Mn", "4e", 0.25, 0.25, 0], ["O", "4i", 0.2518, 0, 0.2223], ["O", "4i", 0.2529, 0, 0.7818], ["O", "8j", 0.0271, 0.2264, 0.7763]], "relaxed_in": "r²SCAN+U (U = 1.7 eV on Mn)", "starting_structure": "a measured one from the Crystallography Open Database", "slab": {"atoms": 140, "thickness_A": 23.8, "surface_cell": {"a": 5.91, "b": 10.06, "gamma": 92.3}}}, "ground_state": {"method": "r²SCAN+U", "program": "dft", "energy_above_hull_meV_per_atom": 3, "magnetic_order": "ferrimagnetic"}, "notes_on_the_results": {"notes": ["In HSE06 the crystal and the slab may have their open shells in different states, so its band edges are less sure.", "In the slab's middle, the orbitals that have a U started from the crystal's own filling. Near its faces they went on from a thinner slab's, which had started from that too. The free atoms were slightly shaken. Some or all of the outer Mn ions ended in another filling than the crystal's. The outer ions' other fillings weren't searched, and one may lie lower.", "Another cut of this face gives 1.14 J/m², as the mean of its two sides.", "The remaining notes are on the crystal's structure and ground state.", "The crystal's structure is within 0.1 Å of space group Imma.", "The crystal's relaxation began in space group Fd-3m with 14 atoms in the primitive cell, and didn't keep that symmetry."]}, "run_times": {"this_property": ["The learned potential PET-OMat, first guess at the structure, which DFT may not use (14 atoms): 11 s on 4 vCPUs (AMD EPYC).", "The learned potential PET-OMat, screening and relaxations of candidate slabs, 3 runs (at most 96 atoms): from 1.9 min (1 face) to 8.1 min (12 faces) on 16 vCPUs, summing to 12 min.", "r²SCAN+U single point, 26 runs (spin-polarised): from 10 s (14 atoms, 200 k-points) to 58 min (140 atoms, 16 k-points, cell with vacuum) on 16 vCPUs, summing to 2.1 h.", "r²SCAN+U single point (140 atoms, 49 k-points, spin-polarised, cell with vacuum): 19 min on 32 vCPUs (Intel Xeon).", "r²SCAN+U relaxation in a fixed cell, 14 runs (spin-polarised): from 49 s (14 atoms, 200 k-points, 8 steps) to 43 min (140 atoms, 12 k-points, cell with vacuum, 9 steps) on 16 vCPUs (Intel Xeon), summing to 1.9 h.", "r²SCAN+U single point with band energies, 4 runs (spin-polarised, cell with vacuum): from 6.2 min (70 atoms, 25 k-points, bands at 38 k-points) to 21 min (140 atoms, 15 k-points, bands at 22 k-points) on 16 vCPUs, summing to 43 min.", "r²SCAN+U single point with band energies, 2 runs (14 atoms, bands at 1 k-point, spin-polarised): 13 s (48 k-points) and 20 s (5×5×5 k-mesh) on 4 vCPUs (Intel Xeon).", "HSE06 single point with band energies (14 atoms, 48 k-points, bands at 5 k-points, spin-polarised): 26 s on 16 vCPUs (AMD EPYC).", "HSE06 single point, 2 runs (42 atoms, 9 k-points, spin-polarised, cell with vacuum): 17 to 31 min each on 16 vCPUs (Intel Xeon).", "HSE06 single point, 2 runs (84 atoms, 6 k-points, spin-polarised, cell with vacuum): 85 min to 1.8 h each on 32 vCPUs (Intel Xeon).", "Together these used 206 vCPU-hours.", "These runs were for 6 cuts of its faces together."]}}